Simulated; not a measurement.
{"material": "amorphous Er₂Hf₂O₇ on GaN", "family": "amorphous insulators on GaN and silicon carbide", "design": {"channel": "GaN", "host": "Hf", "guest": "Er", "share": 0.5, "nitrogen": 0}, "what": "one cell of amorphous Er₂Hf₂O₇", "formula": "Er18Hf18O63", "method": "Quenched from the melt with the learned potential PET-MAD, which also gave the vibrations, and relaxed with its cell in r²SCAN (our DFT code). The gap with vibrations is from one snapshot, so its difference from the gap at rest is noisy. A gap is at Γ. It passes over one filled level for every 20 anions, and up to as many empty ones that are spread over fewer than ten atoms. The optical permittivity is from r²SCAN in VASP.", "check_against_measurements": {"summary": "Barriers for holes were compared with 18 photoemission values from three groups, mostly of simple oxides on GaN. A change of insulator within one group's values was 0.63 eV off, against 1.03 eV for predicting no change, but among the metal oxides alone it was hardly better than predicting no change. Barriers for electrons failed the same check (1.6 eV off, no better than no change), and oxynitrides, the interface's own dipole and the other properties are unchecked.", "properties": {"barrier for holes": {"bar": "missed, with an error in a change of 0.63 eV, where 0.5 was allowed and predicting no change gives 1.03", "least_change_taken_as_resolved": "0.65 eV"}}, "failed": {"barrier for electrons": "an error in a change of 1.63 eV, against a bar of 0.50 and 1.60 for predicting no change"}}, "caveats": ["The learned potential treated Er as Y. DFT has Er with its 4f shell in the core, so the edges leave out any 4f levels.", "The hybrid's gaps of these glasses can miss those of real films by about 2 eV either way. Silica's is 9.9 eV against a measured 8.9 (Afanas'ev and Stesmans, 2000), and MgO's barriers on GaN are 2.3 eV for holes and 0.1 for electrons, against a measured 1.2 and 2.8 (Supardan and colleagues, 2019)."], "caution": "Some of these results are doubtful; see the notes after them.", "quench_ps": 13.8, "partly_crystallised": false, "density_g_cm3": 8.963, "optical_permittivity_zz": 3.877, "gap_ev": {"r2scan": 4.584, "hse06": 5.621, "dielectric_dependent_pbe0": 6.439, "dielectric_dependent_pbe0_with_vibrations": 6.195}, "cations": {"Er": {"anions_around": 6.556, "median_bond_angstrom": 2.272}, "Hf": {"anions_around": 6.111, "median_bond_angstrom": 2.1}}, "largest_force_left_ev_angstrom": 0.02, "structure_from_learned_potential": {"lattice_angstrom": [[11.213, 0.0, 0.0], [0.0, 11.213, 0.0], [0.0, 0.0, 11.213]], "sites_fractional": [["O", 0.119, 0.8868, 0.6539], ["Er", 0.5051, 0.4238, 0.9119], ["Er", 0.2688, 0.8194, 0.8878], ["Er", 0.0495, 0.3345, 0.2004], ["O", 0.1963, 0.7026, 0.0457], ["O", 0.8915, 0.6206, 0.4079], ["O", 0.4141, 0.8868, 0.6381], ["Er", 0.457, 0.6893, 0.6165], ["Er", 0.7476, 0.5221, 0.0871], ["Hf", 0.9148, 0.4203, 0.7068], ["O", 0.921, 0.7591, 0.6373], ["O", 0.0874, 0.1778, 0.3174], ["Er", 0.1036, 0.2076, 0.5104], ["Hf", 0.7573, 0.2357, 0.1296], ["O", 0.3291, 0.37, 0.8099], ["O", 0.6006, 0.5994, 0.9807], ["O", 0.4841, 0.0615, 0.8346], ["O", 0.0458, 0.549, 0.7615], ["Hf", 0.5306, 0.7668, 0.0375], ["O", 0.8317, 0.6004, 0.9272], ["Hf", 0.8577, 0.7617, 0.2726], ["Er", 0.0193, 0.6166, 0.9699], ["O", 0.1641, 0.2264, 0.8729], ["O", 0.98, 0.6284, 0.1996], ["O", 0.7982, 0.3446, 0.5728], ["Hf", 0.0979, 0.7002, 0.6675], ["O", 0.9429, 0.0195, 0.8861], ["Hf", 0.781, 0.687, 0.5435], ["O", 0.5504, 0.3044, 0.4689], ["Er", 0.7986, 0.416, 0.3747], ["O", 0.8596, 0.3792, 0.1702], ["O", 0.2707, 0.6822, 0.7257], ["Hf", 0.5636, 0.6068, 0.3131], ["O", 0.6493, 0.7539, 0.6517], ["O", 0.7916, 0.9351, 0.2354], ["O", 0.7046, 0.1129, 0.9857], ["O", 0.7816, 0.5545, 0.688], ["Er", 0.5886, 0.9341, 0.7351], ["O", 0.5505, 0.5556, 0.7583], ["O", 0.3951, 0.2276, 0.9782], ["O", 0.1343, 0.6002, 0.5274], ["O", 0.6243, 0.9048, 0.0813], ["Hf", 0.239, 0.3473, 0.9839], ["O", 0.0921, 0.4415, 0.0194], ["O", 0.0064, 0.8557, 0.3211], ["O", 0.6655, 0.5562, 0.4683], ["Er", 0.2622, 0.0939, 0.2586], ["O", 0.512, 0.7416, 0.4238], ["O", 0.1988, 0.6978, 0.287], ["Er", 0.6016, 0.8921, 0.3235], ["O", 0.6521, 0.4623, 0.2497], ["O", 0.1843, 0.4694, 0.2544], ["Hf", 0.7195, 0.2143, 0.8395], ["O", 0.4154, 0.4974, 0.5677], ["O", 0.9461, 0.8131, 0.0865], ["O", 0.4521, 0.6888, 0.1796], ["O", 0.693, 0.6968, 0.2074], ["O", 0.189, 0.2251, 0.1089], ["O", 0.5419, 0.783, 0.8547], ["Er", 0.2252, 0.4509, 0.6649], ["O", 0.9346, 0.0951, 0.4991], ["O", 0.264, 0.1353, 0.6469], ["O", 0.9952, 0.4074, 0.3794], ["O", 0.7276, 0.0817, 0.7138], ["O", 0.4085, 0.5137, 0.3081], ["Hf", 0.2978, 0.5875, 0.1742], ["Hf", 0.2633, 0.969, 0.5931], ["Hf", 0.6898, 0.6608, 0.8213], ["Hf", 0.9383, 0.8886, 0.7724], ["O", 0.759, 0.8124, 0.4227], ["Er", 0.9421, 0.0438, 0.3103], ["Hf", 0.07, 0.5704, 0.3592], ["O", 0.9118, 0.1307, 0.1205], ["Er", 0.7596, 0.1516, 0.5318], ["O", 0.226, 0.0175, 0.4339], ["Er", 0.0911, 0.092, 0.9885], ["O", 0.2373, 0.0076, 0.8698], ["Er", 0.8126, 0.9493, 0.0339], ["O", 0.3542, 0.4831, 0.0359], ["O", 0.0554, 0.7798, 0.8478], ["Er", 0.5025, 0.0632, 0.041], ["O", 0.2381, 0.3488, 0.5007], ["O", 0.8674, 0.3057, 0.8259], ["O", 0.6862, 0.3494, 0.9954], ["O", 0.7537, 0.216, 0.326], ["O", 0.6146, 0.0456, 0.4442], ["O", 0.5889, 0.3057, 0.7692], ["Hf", 0.388, 0.3838, 0.4248], ["O", 0.055, 0.3413, 0.6428], ["O", 0.3806, 0.238, 0.3208], ["O", 0.7822, 0.8392, 0.8432], ["Hf", 0.328, 0.1577, 0.8176], ["Hf", 0.5488, 0.1727, 0.3314], ["Er", 0.6104, 0.4303, 0.6192], ["O", 0.394, 0.8762, 0.0195], ["O", 0.1563, 0.9712, 0.139], ["O", 0.586, 0.1995, 0.1628], ["O", 0.4608, 0.0247, 0.2513], ["Hf", 0.1057, 0.8067, 0.1761]]}, "structure_after_r2scan": {"lattice_angstrom": [[11.173, 0.388, -0.42], [0.388, 11.02, 0.022], [-0.42, 0.022, 10.91]], "sites_fractional": [["O", 0.148, 0.8475, 0.5948], ["Er", 0.5323, 0.426, 0.9152], ["Er", 0.2174, 0.8633, 0.9253], ["Er", 0.0619, 0.358, 0.2107], ["O", 0.2017, 0.7228, 0.072], ["O", 0.9043, 0.6376, 0.4219], ["O", 0.406, 0.8623, 0.5908], ["Er", 0.4134, 0.6774, 0.6787], ["Er", 0.7803, 0.5275, 0.1061], ["Hf", 0.9257, 0.4405, 0.7673], ["O", 0.9181, 0.7596, 0.6384], ["O", 0.1001, 0.1775, 0.3154], ["Er", 0.0843, 0.2368, 0.5114], ["Hf", 0.7485, 0.2403, 0.1284], ["O", 0.3589, 0.3545, 0.8273], ["O", 0.6224, 0.6056, 0.9828], ["O", 0.46, 0.0654, 0.8069], ["O", 0.064, 0.5516, 0.8048], ["Hf", 0.5221, 0.7687, 0.02], ["O", 0.8578, 0.56, 0.9242], ["Hf", 0.8748, 0.7699, 0.2784], ["Er", 0.0259, 0.6447, 0.9992], ["O", 0.1559, 0.2834, 0.839], ["O", 0.9611, 0.5921, 0.1999], ["O", 0.7738, 0.3061, 0.5724], ["Hf", 0.092, 0.7135, 0.6927], ["O", 0.9007, 0.0271, 0.8708], ["Hf", 0.7607, 0.6983, 0.5257], ["O", 0.5301, 0.3117, 0.4595], ["Er", 0.8063, 0.3928, 0.3896], ["O", 0.8716, 0.3598, 0.1896], ["O", 0.2645, 0.6982, 0.7874], ["Hf", 0.5745, 0.6016, 0.3045], ["O", 0.698, 0.7882, 0.6758], ["O", 0.7932, 0.9475, 0.233], ["O", 0.6902, 0.1121, 0.9737], ["O", 0.786, 0.548, 0.6885], ["Er", 0.5535, 0.936, 0.6965], ["O", 0.5613, 0.5507, 0.7597], ["O", 0.342, 0.1762, 0.9964], ["O", 0.1409, 0.5891, 0.5634], ["O", 0.6235, 0.8953, 0.0759], ["Hf", 0.2596, 0.3454, 0.9878], ["O", 0.1515, 0.4847, 0.0692], ["O", 0.0157, 0.8757, 0.3352], ["O", 0.6832, 0.536, 0.4653], ["Er", 0.261, 0.1036, 0.2049], ["O", 0.5837, 0.7439, 0.4237], ["O", 0.1889, 0.6821, 0.3047], ["Er", 0.6173, 0.8979, 0.3052], ["O", 0.6665, 0.4553, 0.2405], ["O", 0.2076, 0.4556, 0.31], ["Hf", 0.75, 0.1852, 0.8271], ["O", 0.4008, 0.5059, 0.5799], ["O", 0.9632, 0.8105, 0.1124], ["O", 0.4515, 0.6879, 0.1642], ["O", 0.7119, 0.6979, 0.2182], ["O", 0.147, 0.2416, 0.0843], ["O", 0.5339, 0.7805, 0.8252], ["Er", 0.2103, 0.4403, 0.6974], ["O", 0.9469, 0.1034, 0.4965], ["O", 0.2412, 0.098, 0.6073], ["O", 0.0051, 0.402, 0.4002], ["O", 0.7294, 0.0385, 0.7005], ["O", 0.4197, 0.5236, 0.3207], ["Hf", 0.2943, 0.5744, 0.1762], ["Hf", 0.2548, 0.9431, 0.5177], ["Hf", 0.7023, 0.6531, 0.8235], ["Hf", 0.8615, 0.8825, 0.7624], ["O", 0.7837, 0.8452, 0.4283], ["Er", 0.943, 0.0634, 0.3047], ["Hf", 0.0749, 0.5702, 0.3906], ["O", 0.8997, 0.124, 0.106], ["Er", 0.7608, 0.1244, 0.5185], ["O", 0.2449, 0.9446, 0.3315], ["Er", 0.0455, 0.1399, 0.9454], ["O", 0.1828, 0.0401, 0.8416], ["Er", 0.8144, 0.9489, 0.04], ["O", 0.3863, 0.4614, 0.0531], ["O", 0.033, 0.8041, 0.8483], ["Er", 0.505, 0.0639, 0.024], ["O", 0.25, 0.3258, 0.5499], ["O", 0.8985, 0.2786, 0.85], ["O", 0.7077, 0.3624, 0.996], ["O", 0.755, 0.2031, 0.325], ["O", 0.5967, 0.0487, 0.4368], ["O", 0.6151, 0.2981, 0.7708], ["Hf", 0.3584, 0.3927, 0.4327], ["O", 0.0264, 0.3746, 0.6437], ["O", 0.3564, 0.2442, 0.3088], ["O", 0.7871, 0.8072, 0.8965], ["Hf", 0.2968, 0.1526, 0.7881], ["Hf", 0.5298, 0.1842, 0.316], ["Er", 0.6103, 0.4203, 0.6112], ["O", 0.3921, 0.8969, 0.994], ["O", 0.1479, 0.9785, 0.0859], ["O", 0.5716, 0.2181, 0.1452], ["O", 0.4622, 0.0347, 0.2235], ["Hf", 0.1375, 0.8406, 0.2125]]}, "notes_on_the_results": {"known_limit": "Against 12 measured cases on GaN and SiC, ten of this method's conduction edges were within about 0.8 eV, as often high as low. MgO's was about 3 eV too low, and that of an oxide of Al and Ti 1.5 eV too high. So a change in the barrier for electrons between insulators was no better than predicting none. Where our DFT code holds a lanthanide's 4f shell in the core, it uses pslibrary's PAW files with an added f projector. That projector was set by agreement with VASP, so a repeat in VASP isn't wholly independent. "}, "run_times": ["r²SCAN and HSE06 on the channel's crystal in our DFT code (4 atoms): 11 s on 16 vCPUs (Intel Xeon).", "melt, quench and vibrations of the glass with PET-MAD, 6 runs (99 atoms): 1,912 to 2,862 s each on 4 vCPUs (AMD EPYC).", "r²SCAN relaxation of the glass in our DFT code, 6 runs (99 atoms): 216 to 618 s each on 16 vCPUs (AMD EPYC, Intel Xeon).", "levels of the glass in our DFT code, once with HSE06 and twice with dielectric-dependent PBE0, 6 runs (99 atoms): 342 to 665 s each on 16 vCPUs (AMD EPYC, Intel Xeon).", "melt and quench of the insulator on the channel with PET-MAD, 10 runs (276 atoms): 792 to 3,692 s each on 16 vCPUs (AMD EPYC).", "r²SCAN relaxation of the stack in our DFT code, 10 runs (366 atoms): 374 to 838 s each on 16 vCPUs (AMD EPYC, Intel Xeon)."]}